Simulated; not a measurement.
{"formula": "Zn2TeSe", "space_group": "P3m1", "property": "Seebeck coefficient against doping and temperature", "of": {"carriers": "holes"}, "method": {"name": "Boltzmann equation at a constant relaxation time, on r²SCAN's bands with spin–orbit coupling and without rVV10", "program": "The DFT code and BoltzTraP2 26.3.1", "known_error": "In our tests on 18 doped crystals with gaps under 1 eV in r²SCAN, it missed 76 measured coefficients by 24 μV/K in the median, and nine in ten by under 100."}, "notes": ["BoltzTraP2 interpolated the bands from 133 k-points that symmetry leaves distinct, and misses further points near the edges by about 1 meV.", "Each mass is that of one parabolic band with as many holes and the same conductivity or Seebeck coefficient. Those are of the holes alone, and count the undoped crystal's own among them.", "The values without an axis are for grains of all orientations side by side.", "While one sign of carrier conducts, the coefficient depends on how the relaxation time changes with energy, and not on its length. The second set of values has scattering in proportion to the density of states, which in doped crystals missed measurements by more, nearly always falling short, and sometimes had the wrong sign.", "The highest power factor is sought among the dopings of 10¹⁷ to 10²¹ per cm³ that give the coefficient the carriers' own sign, and leave the Fermi level within 0.5 eV of the gap.", "Doping only moves the Fermi level in the static crystal's bands, which is crude at 10²¹ per cm³. Phonon drag and polarons are left out, and whether the crystal can be so doped or so heated isn't calculated.", "The remaining notes are on the crystal's structure and ground state.", "Without spin–orbit coupling, a narrow gap in r²SCAN+rVV10 of a compound of Sb, Te, Hg or Tl can be too wide as well as too narrow.", "With spin–orbit coupling a gap in r²SCAN+rVV10 is usually too narrow, so it needn't be nearer the real one than the gap without."], "caution": "Some of these results are doubtful; see the notes after them.", "values": {"net_doping_per_cm3": [1e+18, 1e+19, 1e+20, 1e+21], "seebeck_coefficient_microvolt_per_K": {"300 K": [387, 201, 74, 25], "600 K": [495, 302, 138, 50], "900 K": [488, 367, 189, 74]}, "seebeck_coefficient_with_scattering_by_density_of_states_microvolt_per_K": {"300 K": [320, 138, 23, 9], "600 K": [418, 226, 69, 18], "900 K": [132, 281, 112, 28]}, "seebeck_coefficient_by_axis_microvolt_per_K": {"a": {"300 K": [386, 200, 74, 24], "600 K": [495, 301, 138, 48], "900 K": [508, 366, 188, 72]}, "c": {"300 K": [396, 209, 72, 37], "600 K": [502, 308, 143, 68], "900 K": [234, 378, 207, 94]}}, "conductivity_over_relaxation_time_1e18_per_ohm_m_s": {"300 K": [0.082, 0.77, 5.8, 32], "600 K": [0.064, 0.62, 5.2, 32], "900 K": [0.058, 0.53, 4.7, 32]}, "conductivity_over_relaxation_time_by_axis_1e18_per_ohm_m_s": {"a": {"300 K": [0.12, 1.1, 8.1, 44], "600 K": [0.091, 0.89, 7.4, 44], "900 K": [0.08, 0.74, 6.6, 44]}, "c": {"300 K": [0.012, 0.12, 0.97, 8.0], "600 K": [0.01, 0.1, 0.87, 7.9], "900 K": [0.012, 0.089, 0.82, 7.8]}}, "undoped_seebeck_coefficient_microvolt_per_K": {"600 K": -315, "900 K": -236}, "undoped_seebeck_coefficient_with_scattering_by_density_of_states_microvolt_per_K": {"600 K": -634, "900 K": -443}, "undoped_seebeck_coefficient_by_axis_microvolt_per_K": {"a": {"600 K": -184, "900 K": -147}, "c": {"600 K": -679, "900 K": -482}}, "undoped_conductivity_over_relaxation_time_1e18_per_ohm_m_s": {"600 K": 0.0014, "900 K": 0.031}, "undoped_conductivity_over_relaxation_time_by_axis_1e18_per_ohm_m_s": {"a": {"600 K": 0.0015, "900 K": 0.034}, "c": {"600 K": 0.0011, "900 K": 0.025}}, "undoped_carriers_of_each_sign_per_cm3": {"600 K": 5700000000000000.0, "900 K": 1.4e+17}, "fermi_level_below_the_valence_band_top_eV": {"300 K": [-0.05, 0.02, 0.14, 0.46], "600 K": [-0.17, -0.04, 0.11, 0.45], "900 K": [-0.31, -0.13, 0.07, 0.43]}, "conductivity_mass_in_electron_masses": {"300 K": [0.34, 0.36, 0.49, 0.88], "600 K": [0.44, 0.45, 0.54, 0.88], "900 K": [0.53, 0.54, 0.6, 0.89]}, "seebeck_mass_in_electron_masses": {"300 K": [0.44, 0.45, 0.55, 0.84], "600 K": [0.51, 0.52, 0.58, 0.84], "900 K": [0.57, 0.58, 0.63, 0.85]}, "highest_power_factor_over_relaxation_time_1e10_W_per_m_K2_s": {"300 K": 3.5, "600 K": 9.9, "900 K": 18}, "doping_at_that_power_factor_per_cm3": {"300 K": 3e+19, "600 K": 1e+20, "900 K": 3e+20}, "seebeck_coefficient_at_that_power_factor_microvolt_per_K": {"300 K": 136, "600 K": 129, "900 K": 132}, "gap_of_these_bands_eV": 0.77}, "structure": {"cell": {"a": 4.139, "c": 6.809}, "sites": [["Zn", "1a", 0, 0, 0], ["Zn", "1b", "1/3", "2/3", 0.4679], ["Te", "1a", 0, 0, 0.613], ["Se", "1b", "1/3", "2/3", 0.1092]], "relaxed_in": "r²SCAN+rVV10", "starting_structure": "a calculated one from the Alexandria database"}, "ground_state": {"method": "r²SCAN+rVV10", "program": "dft", "energy_above_hull_meV_per_atom": 36, "magnetic_order": "none"}, "notes_on_the_results": {"notes": ["The undoped crystal's own electrons and holes change the coefficient by 10 μV/K or more up to 10¹⁸ per cm³ at 900 K, and the second set's often at heavier doping and lower temperature too. Those values hang on the gap, and on giving electrons and holes the same relaxation time. r²SCAN usually makes a gap too narrow. HSE06 gives these bands a gap of 1.21 eV.", "The bands have a gap of 0.77 eV, against a gap of 1.03 eV without spin–orbit coupling.", "Within 0.3 eV of their top, the valence bands have maxima at Γ (one valley).", "The undoped values hang on the gap, and the coefficient above all on the assumption that electrons and holes have the same relaxation time. At 600 K they hold only for a perfect crystal, since a real one's defects can outnumber so few carriers. At 300 K the gap is too wide for the sums to give them.", "The remaining notes are on the crystal's structure and ground state.", "Another structure of this formula, one from Alexandria in space group I-42d, lies 22 meV per atom below the crystal."]}, "run_times": {"this_property": ["r²SCAN single point, 2 runs (4 atoms): 5 s (144 k-points) and 7 s (450 k-points) on 4 vCPUs (AMD EPYC).", "r²SCAN single point with band energies, 2 runs (4 atoms, 144 k-points): 5 s (bands at 4 k-points) and 9 s (bands at 82 k-points) on 4 vCPUs (AMD EPYC).", "r²SCAN+SOC single point with band energies, 4 runs (4 atoms, 144 k-points): from 14 s (bands at 11 k-points) to 23 s (bands at 54 k-points) on 4 vCPUs (AMD EPYC), summing to 78 s.", "BoltzTraP2, band interpolation and Boltzmann transport (4 atoms, 8 bands, 133 irreducible k-points): 10 s on 4 vCPUs (AMD EPYC).", "BoltzTraP2, band interpolation and search for valleys (4 atoms, 8 bands, 133 irreducible k-points): 13 s on 4 vCPUs (AMD EPYC).", "Together these used 8.5 vCPU-minutes."]}}